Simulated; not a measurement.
{"formula": "Y3ScO", "space_group": "Pm-3m", "property": "plasma frequency and Fermi velocity", "method": {"name": "r²SCAN", "program": "The DFT code and BoltzTraP2 26.3.1", "known_error": "In our tests on 28 metals, its plasma frequencies missed the measured ones by 13% in the median and were mostly too high, most of all in the magnets Fe and FeSn, at 1.7 and 2.6 times the measured."}, "notes": ["BoltzTraP2 interpolated the bands from 224 irreducible k-points. The sums over the Fermi surface are at 300 K, without spin–orbit coupling. The plasma frequency is Drude's, unscreened. All electrons are taken to have one mean free path λ, which isn't calculated. Correlations that make electrons heavier are left out.", "These are the figures of the magnetic order that is given, and can change much with that order.", "The remaining notes are on the crystal's structure and ground state.", "r²SCAN can give a metal moments that are too large, or that the real one lacks, and can choose the wrong order."], "caution": "The crystal's structure or ground state is in some doubt; see the notes after the results.", "values": {"plasma_frequency_eV": 2.42, "rms_fermi_velocity_1e5_m_per_s": 2.46, "resistivity_times_mean_free_path_1e-16_ohm_m2": 21.7}, "structure": {"cell": {"a": 4.896}, "sites": [["Y", "3c", 0, 0.5, 0.5], ["Sc", "1a", 0, 0, 0], ["O", "1b", 0.5, 0.5, 0.5]], "relaxed_in": "r²SCAN", "starting_structure": "a calculated one from the Alexandria database"}, "ground_state": {"method": "r²SCAN", "program": "dft", "energy_above_hull_meV_per_atom": 97, "magnetic_order": "antiferromagnetic"}, "notes_on_the_results": {"notes": ["On their own k-mesh, these sums have 0.87 states per eV and atom at the Fermi level.", "The remaining notes are on the crystal's structure and ground state.", "In its magnetic order, a distortion strains the crystal by up to 1.4%, which is averaged out in the structure that is given."]}, "run_times": {"this_property": ["r²SCAN single point with band energies, 5 runs (10 atoms, 384 k-points, spin-polarised): from 18 s (bands at 40 k-points) to 40 s (bands at 320 k-points) on 16 vCPUs (AMD EPYC), summing to 2.4 min.", "BoltzTraP2, band interpolation and Boltzmann transport, 3 runs (10 atoms, 16 bands): from 4 s (40 irreducible k-points) to 4 s (224 irreducible k-points) on 4 vCPUs (Intel Xeon), summing to 12 s.", "Together these used 40 vCPU-minutes."]}}